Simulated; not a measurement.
{"formula": "CsLiHg2Br6", "space_group": "R-3", "property": "effective masses", "method": {"name": "r²SCAN+rVV10 without spin–orbit coupling or phonons, as the bare bands' conductivity masses, averaged over each edge's carriers at 300 K", "program": "The DFT code and BoltzTraP2 26.3.1", "known_error": "We have no test on bands as narrow as its holes', whose masses depend strongly on the functional, and whose real carriers often hop as small polarons, while in our tests the electrons' masses of 12 semiconductors were 8% off HSE06's."}, "notes": ["A carrier's mass is the harmonic mean over directions.", "The distance to the next band is the least at one k-point, among the states within 0.1 eV of the edge.", "Spin–orbit coupling on its heavy atoms can change the masses markedly.", "Spin–orbit coupling splits a degenerate valence top, and can make the holes' density-of-states mass lighter.", "Values are capped at 50 mₑ. A heavier mass is only rough, and the interpolation's noise can make it far too light.", "Coordinates of k are in the reciprocal axes of the conventional cell.", "The remaining notes are on the crystal's structure and ground state.", "The gap of a halide in r²SCAN+rVV10 is typically 25 to 35% too narrow, by our tests.", "With spin–orbit coupling a gap in r²SCAN+rVV10 is usually too narrow, so it needn't be nearer the real one than the gap without."], "caution": "The crystal's structure or ground state is in some doubt; see the notes after the results.", "values": {"electron_mass_mₑ": 0.54, "electron_masses_by_direction_mₑ": {"in the ab plane": 0.45, "along c": 0.91}, "electron_density_of_states_mass_mₑ": 0.54, "effective_density_of_conduction_states_at_300_K_per_cm3": 9.8e+18, "conduction_bottom_at": "Γ", "distance_to_the_next_conduction_band_eV": 0.69, "hole_mass_mₑ": 3.0, "hole_masses_by_direction_mₑ": {"in the ab plane": 2.0, "along c": "over 50"}, "hole_density_of_states_mass_mₑ": 10, "effective_density_of_valence_states_at_300_K_per_cm3": 8.1e+20, "valence_top_at": "zone-boundary point k = (0, 0, 1.5)", "distance_to_the_next_valence_band_eV": 0.0}, "structure": {"cell": {"a": 6.923, "c": 25.825}, "sites": [["Cs", "3a", 0, 0, 0], ["Li", "3b", 0, 0, 0.5], ["Hg", "6c", 0, 0, 0.1672], ["Br", "18f", 0.0013, 0.3248, 0.439]], "relaxed_in": "r²SCAN+rVV10", "starting_structure": "a calculated one from the Alexandria database"}, "ground_state": {"method": "r²SCAN+rVV10", "program": "dft", "energy_above_hull_meV_per_atom": 46, "magnetic_order": "none"}, "notes_on_the_results": {"notes": ["Holes, whose edge lies at the zone-boundary point k = (0, 0, 1.5): 2.04 mₑ in the ab plane and 200 along c, with a harmonic mean of 3.04. Their density-of-states mass, with all bands and valleys, is 10.2 mₑ. Two bands meet at the edge, to within 5 meV.", "The remaining notes are on the crystal's structure and ground state.", "The crystal's relaxation moved far from the starting structure."]}, "run_times": {"this_property": ["r²SCAN+rVV10 single point with band energies (10 atoms, 32 k-points, bands at 35 k-points): 23 s on 4 vCPUs (Intel Xeon).", "r²SCAN+rVV10 single point with band energies, 4 runs (10 atoms, 32 k-points): from 11 s (bands at 267 k-points) to 18 s (bands at 320 k-points) on 16 vCPUs (Intel Xeon), summing to 62 s.", "BoltzTraP2, band interpolation and Boltzmann transport (10 atoms, 5 bands, 533 irreducible k-points): 5 s on 4 vCPUs (AMD EPYC).", "Together these used 18 vCPU-minutes."]}}